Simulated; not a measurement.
{"step": "Ni(dmap)2* + H* → Ni(dmap)* + Hdmap*", "abbreviations": {"Hdmap": "1-dimethylamino-2-propanol, C5H13NO", "dmap": "1-dimethylamino-2-propoxide, C5H12NO"}, "face": "Ni₂Al₃(10-11)", "about": "Part of a network of reactions for the thermal atomic layer deposition of Ni2Al3 on itself. The slab was cut from the crystal at rev-vdW-DF2's lattice (a = 4.023, c = 4.895 Å), and is 8.5 Å thick, with its lowest 56% of atoms held and Al outermost. In rev-vdW-DF2 it had the lowest surface energy of 27 endings of 9 low-index faces that aren't polar, each in its smallest cell, at chemical potentials midway between those of the film's equilibria with its two neighbouring solids. In rev-vdW-DF2's tests of this slab with Cl, CO and an adatom, a finer k-mesh than the energies' moved an energy of adsorption by up to 0.01 eV (0.9%), a wider cell (where the site was the same) by 0.01 eV (0.9%), and more held layers by 0.04 eV (2.9%), where the percentages are of those energies' mean size.", "method": "Plane-wave PAW DFT in our DFT code. rev-vdW-DF2 made the structures and vibrations, from starts that learned potentials proposed, and r²SCAN+rVV10, optB88-vdW and RPBE are single points on those structures. optB88-vdW is close kin to rev-vdW-DF2, so their agreement shows little, and RPBE has no dispersion, so it binds large fragments too weakly. A star marks what is adsorbed. Each fragment is alone in its cell on a clean face, where a film that grows is crowded and rough. Energies are electronic, with no zero-point energy unless they say so. The slab is Al96Ni48, with its lowest 80 atoms held, in a cell of 1.93 nm² by 27.5 Å, with a dipole correction. Its k-mesh is 2×2 shifted for structures and 3×3 for energies, which are extrapolated from a Gaussian smearing of 0.2 eV. Each energy had a search for lower electronic states. rev-vdW-DF2's also tested for a magnet, and the other methods have spin only where it found one. Wavenumbers are with the slab held still, so by the reduced mass the stretch of a bond to one of its atoms is too low, by up to about half where that atom is much the lighter. Reactants and products are each at their lowest found, and apart, from runs that aren't among those timed here. For a metal complex that any cycle doses, a whole silane, H2, O2, O3 and N2O, that is only among the forms in which it lands from the gas. Atoms count as bonded within 1.22 times the sum of their covalent radii plus 0.1 Å, and hollows of different stacking aren't told apart.", "search": "The learned potential PET-MAD began 64 scans, and refined the lowest. Another learned potential climbed from 32 copies of the lowest tops. A second search began from a low pose of Ni(dmap)2* that DFT had relaxed. DFT tried 2 of the lowest paths, and a lower one may exist. Moves between sites and conformers are taken to be faster than the step. One calculator jumped between all these structures, which is the likely cause of any warning on its trajectory's energy.", "known_errors": ["Against 15 barriers of small molecules on Ru, Rh, Ir and NiAl, derived from measurements (three are those of functionals that match molecular beams, one of them RPBE), the mean absolute error was 0.41 eV (46% of the mean size) in rev-vdW-DF2, 0.50 (55%) in r²SCAN+rVV10, 0.35 (39%) in optB88-vdW and 0.16 (18%) in RPBE. On average rev-vdW-DF2 put the 7 from the gas 0.56 eV (77%) too low, the 5 splittings on the surface 0.29 eV (31%) too low and the 3 recombinations 0.28 eV (22%) too high. In rev-vdW-DF2, 29 differences between them of over 0.2 eV (0.87 on average) were 58% off, and 86% had the right sign. So rev-vdW-DF2 missed our pass mark (0.2 eV and 25%, with differences under 50% off and 85% right in sign). RPBE met it. Trends between faces are barely tested. No measured case had a halogen, a precursor or a large ligand, or was on Mo or a silicide.", "In all 26 whole reactions that were checked against tabulated enthalpies (of metal halides, carbonyls and RuO₄), all four methods put the way from the gaseous precursor to the film too far uphill, by a mean 1.6 to 1.9 eV a molecule (47% to 57% of the mean size). Their spread doesn't show this error, and how it's shared among the steps is unknown.", "A random 162 steps were searched again on PET-MAD alone, about three times as hard and from another seed. In rev-vdW-DF2 its top was over 0.1 eV lower (about 14% of a typical barrier) in 24, and that much higher in 11. Only 10 of the lower ones were converged saddles that lead to the products, and those were at most 0.5 eV lower.", "As a test of the program alone, VASP made r²SCAN+rVV10 single points on the same structures for 1099 steps of smaller fragments without spin. Its barriers differed from our DFT code's by a mean 0.004 eV (0.6% of their mean size), and by at most 0.03."], "outcome": "The top is a saddle that was converged on DFT's forces, with a negative curvature along its mode. DFT relaxations from its two sides gave the structures before and after it. Those could stop at 0.05 eV/Å, so either may be a shelf and no true minimum. The Ni–O distance is already 2.25 Å in the minimum before this saddle, which is past what counts as a bond. ", "top_above_the_reactants_eV": {"rev-vdW-DF2": 1.86, "r²SCAN+rVV10": 2.07, "optB88-vdW": 1.97, "RPBE": 1.87, "range": "0.21 eV, 11% of their mean size (0.21 eV without RPBE)"}, "reaction_energy_eV": {"rev-vdW-DF2": 0.8, "r²SCAN+rVV10": 0.94, "optB88-vdW": 0.95, "RPBE": 0.49, "range": "0.46 eV, 58% of their mean size (0.15 eV without RPBE)", "signs": "agree"}, "rates": {"about": "By transition-state theory, at kT/h over the highest in free energy of the top and the two sides, with no tunnelling, diffusion or count of equivalent paths. Where two fragments meet, a constant is per site, and is to be multiplied by both coverages. The adsorbate's atoms vibrate harmonically on a rigid slab, with imaginary modes and those under 50 cm⁻¹ raised to that, which understates the entropy of what is loosely bound.", "°C": [200, 300, 400], "forward": {"rev-vdW-DF2_zero_point_change_to_the_top_eV": -0.08, "rev-vdW-DF2_prefactor_over_the_top_at_300_°C_per_s": "1.7e+13", "log10_rate_constant_per_s": {"rev-vdW-DF2": [-5.8, -2.4, 0.0], "r²SCAN+rVV10": [-8.0, -4.2, -1.6], "optB88-vdW": [-6.9, -3.4, -0.9], "RPBE": [-6.0, -2.6, -0.2], "range": [2.2, 1.8, 1.6], "range_without_RPBE": [2.2, 1.8, 1.6]}}, "backward": {"rev-vdW-DF2_zero_point_change_to_the_top_eV": -0.18, "rev-vdW-DF2_prefactor_over_the_top_at_300_°C_per_s": "2.7e+12", "log10_rate_constant_per_s": {"rev-vdW-DF2": [3.0, 4.7, 5.9], "r²SCAN+rVV10": [2.3, 4.1, 5.4], "optB88-vdW": [3.5, 5.1, 6.2], "RPBE": [-0.4, 1.9, 3.5], "range": [3.9, 3.2, 2.7], "range_without_RPBE": [1.2, 1.0, 0.8]}}}, "in_rev-vdW-DF2": {"apart": {"Ni(dmap)2*": "Ni to 4 Al; O to 2 Al; O to 1 Al; N to 1 Al", "H*": "H to 1 Al", "Ni(dmap)*": "Ni to 4 Al; O to 2 Al", "Hdmap*": "O to 1 Al; N to 1 Al"}, "along_the_path": {"before": {"eV_against_the_top_on_the_structures_mesh": -1.53, "parting_Ni1–O8_Å": 2.25, "forming_O8–H40_Å": 2.71, "bonded": "Ni to 4 Al; O to 1 Al; N to 1 Al; O to 2 Al; H to 1 Al"}, "top": {"eV_against_the_top_on_the_structures_mesh": 0.0, "parting_Ni1–O8_Å": 2.6, "forming_O8–H40_Å": 1.2, "bonded": "Ni to 4 Al; O to 1 Al; N to 1 Al; O to 2 Al"}, "after": {"eV_against_the_top_on_the_structures_mesh": -0.2, "parting_Ni1–O8_Å": 3.12, "forming_O8–H40_Å": 1.0, "bonded": "Ni to 4 Al; N to 1 Al; O to 2 Al"}}, "at_the_top": {"bonds_to_the_slab_Å": {"Ni1–Al(s)": [2.34, 2.35, 2.36, 2.68], "O8–Al(s)": [2.03], "N12–Al(s)": [2.28], "O27–Al(s)": [1.94, 1.98]}, "own_bonds_Å": {"C2–C6": 1.52, "C6–O8": 1.43, "C6–C9": 1.53, "C9–N12": 1.5, "N12–C13": 1.48, "N12–C17": 1.49, "C21–C25": 1.52, "C25–O27": 1.44, "C25–C28": 1.53, "Ni1–N31": 2.09, "C28–N31": 1.49, "N31–C32": 1.48, "N31–C36": 1.48, "Ni1–H40": 1.78, "O8–H40": 1.2}, "bader_charge_e": -3.0, "bader_charges_e": {"Ni1": -1.42, "C2": 0.02, "C6": 0.51, "O8": -1.19, "C9": 0.26, "N12": -1.07, "C13": 0.27, "C17": 0.26, "C21": 0.02, "C25": 0.47, "O27": -1.41, "C28": 0.28, "N31": -0.93, "C32": 0.3, "C36": 0.29}, "work_function_eV": {"clean": 3.88, "with_it": 2.72}, "largest_move_of_a_slab_atom_Å": 0.41, "wavenumbers_cm-1": "990i 52 64 71 82 83 102 123 127 137 146 155 182 184 190 206 208 219 223 228 241 251 262 275 289 297 301 320 347 352 355 429 431 444 454 475 478 521 522 551 774 794 825 833 849 886 898 906 918 968 977 1001 1002 1026 1045 1069 1077 1080 1085 1112 1113 1143 1152 1158 1160 1210 1216 1252 1253 1265 1289 1301 1332 1346 1351 1352 1361 1368 1383 1386 1402 1408 1418 1420 1423 1427 1428 1429 1431 1431 1439 1440 1443 1445 1450 1453 2800 2860 2860 2868 2875 2876 2886 2891 2911 2925 2930 2933 2965 2973 2984 3000 3001 3004 3006 3007 3016 3020 3038 3047", "structure_Å": "Ni1 0.00 0.00 1.47; C2 -1.96 -3.72 3.74; H3 -2.50 -4.30 2.97; H4 -2.56 -2.82 3.96; H5 -1.89 -4.32 4.66; C6 -0.59 -3.31 3.23; H7 -0.07 -2.74 4.03; O8 -0.74 -2.40 2.14; C9 0.24 -4.57 2.93; H10 0.24 -5.14 3.88; H11 -0.28 -5.20 2.19; N12 1.67 -4.43 2.49; C13 2.36 -3.30 3.15; H14 2.27 -3.38 4.25; H15 3.43 -3.34 2.88; H16 1.96 -2.35 2.79; C17 2.35 -5.68 2.94; H18 2.32 -5.74 4.04; H19 3.38 -5.69 2.58; H20 1.83 -6.56 2.52; C21 -2.22 3.70 3.68; H22 -1.70 4.62 4.00; H23 -2.42 3.08 4.56; H24 -3.18 3.99 3.23; C25 -1.37 2.95 2.66; H26 -1.91 2.04 2.32; O27 -1.21 3.80 1.50; C28 -0.02 2.49 3.22; H29 0.80 2.88 2.59; H30 0.14 2.90 4.24; N31 0.15 1.01 3.29; C32 -0.84 0.43 4.22; H33 -1.86 0.59 3.84; H34 -0.74 0.89 5.22; H35 -0.67 -0.65 4.30; C36 1.51 0.75 3.82; H37 1.67 -0.33 3.92; H38 2.26 1.15 3.11; H39 1.64 1.24 4.80; H40 0.22 -1.71 1.90; Al(s) 1.00 1.39 -0.13; Al(s) -1.25 -2.01 0.21; Al(s) -1.69 0.65 -0.03; Al(s) 1.38 -1.32 0.07; Al(s) 1.96 -4.32 0.23; Al(s) 0.23 3.98 0.16; Al(s) -2.51 3.67 0.06"}}, "notes": ["Whatever has over nine atoms other than H is in a wider cell than the rest. Each energy is taken against its own cell's clean slab."], "run_times": ["a search for a fragment's poses with the learned potential PET-MAD (183 atoms): 2,206 s on 16 vCPUs (Intel Xeon).", "a search for a step's saddles with the learned potential PET-MAD, 2 runs (184 atoms): 6,702 to 11,039 s each on 16 vCPUs (Intel Xeon).", "rev-vdW-DF2 search for a saddle and its ends in our DFT code, with the learned potential PET-MAD choosing the steps, 4 runs (184 atoms): 1,142 to 12,007 s each on 16 vCPUs (AMD EPYC, Intel Xeon).", "rev-vdW-DF2 relaxation of a slab in our DFT code (144 atoms): 128 s on 16 vCPUs (Intel Xeon).", "rev-vdW-DF2 single point on a slab in our DFT code, with a search for lower electronic states, 2 runs (144 atoms): 99 to 707 s each on 16 vCPUs (AMD EPYC, Intel Xeon).", "r²SCAN+rVV10 single point on a slab in our DFT code, with a search for lower electronic states, 2 runs (144 to 184 atoms): 380 to 504 s each on 16 vCPUs (Intel Xeon).", "optB88-vdW single point on a slab in our DFT code, with a search for lower electronic states, 2 runs (144 to 184 atoms): 102 to 118 s each on 16 vCPUs (AMD EPYC).", "RPBE single point on a slab in our DFT code, with a search for lower electronic states, 2 runs (144 to 184 atoms): 76 to 104 s each on 16 vCPUs (AMD EPYC).", "searches for saddles and their ends with a learned potential, and not DFT (184 atoms): 25 s on one shared H100.", "a run of our DFT code that needed more memory (184 atoms): 534 s on 16 vCPUs (Intel Xeon).", "rev-vdW-DF2 single point on a slab in our DFT code, with a search for lower electronic states (184 atoms): 445 s on 32 vCPUs (Intel Xeon).", "rev-vdW-DF2 force constants of an adsorbate by finite differences in our DFT code, 7 runs (184 atoms): 1,232 to 2,689 s each on 16 vCPUs (AMD EPYC, Intel Xeon)."]}